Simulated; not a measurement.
{"formula": "KAgPuCl5", "space_group": "C2/c", "property": "relaxed structure and formation energy", "method": {"name": "r²SCAN+U (U = 1 eV on Pu)", "program": "dft", "known_error": "On 18 oxides and halides of Np and Pu in our tests, each left out of the fit of its elements' energies, it missed measured formation enthalpies by 0.04 eV per atom on average, but, partly against estimated enthalpies, it put some halides 0.05 to 0.27 too low."}, "notes": ["A learned potential took the relaxation's first steps, and DFT finished it. No distortion of lower symmetry was looked for, except any that an order of spins or orbitals brings, so the crystal may be unstable against one.", "The values with spin–orbit coupling rest on a further run, with no atom moved and the spins started along c. All the others leave it out.", "The hull is built from a list of measured and predicted phases of these elements, in the same method. Most of those were relaxed by a learned potential and then loosely by DFT, which in a few left the potential's cell as it was.", "The energies of the metals with a U, and of O₂, F₂ and Cl₂, each have a shift that is fitted to measured formation enthalpies.", "The density takes Pu's mass number as 244.", "A label such as Cl1 counts that element's sites, in the structure's order.", "The formation energy is relative to bcc K, fcc Ag, Pu's fitted energy and Cl₂'s fitted energy.", "Our list of phases has no other structure of this formula, so none was compared.", "The moments on plutonium are the spins alone, without the orbital moment, which opposes the spin and is usually as large or larger. The real moments on plutonium, and their order, may be quite different, or they may vanish. With five 5f electrons plutonium's real moment is about 1 μB at most, and with six it is zero, so a larger spin here doesn't mean a larger real moment.", "Plutonium has no stable isotope, so this crystal is radioactive.", "The formation energy isn't corrected for spin–orbit coupling.", "In our tests on NpO₂ and PuO₂, the gap in r²SCAN+U was 0.9 to 1.4 eV too narrow (against the measured gaps in McCleskey et al., J. Appl. Phys. 113, 013515, 2013).", "With spin–orbit coupling a gap in r²SCAN+U is usually too narrow, so it needn't be nearer the real one than the gap without.", "r²SCAN+U can choose the wrong magnetic order, or give one to a crystal that really has none."], "caution": "Some of these results are doubtful; see the notes after them.", "structure": {"cell": {"a": 8.783, "b": 12.278, "c": 10.072, "beta": 111.48}, "sites": [["K", "4e", 0, 0.3566, 0.25], ["Ag", "4e", 0, 0.6825, 0.25], ["Pu", "4a", 0, 0, 0], ["Cl", "4e", 0, 0.0944, 0.25], ["Cl", "8f", 0.1272, 0.1958, 0.6113], ["Cl", "8f", 0.1852, 0.4419, 0.9527]], "relaxed_in": "r²SCAN+U (U = 1 eV on Pu)", "before_relaxation": {"source": "a calculated one from the Alexandria database", "space_group": "C2/c", "cell": {"a": 8.977, "b": 12.407, "c": 10.249, "beta": 112.99}, "sites": [["K", "4e", 0, 0.3472, 0.25], ["Ag", "4e", 0, 0.6892, 0.25], ["Pu", "4a", 0, 0, 0], ["Cl", "4e", 0, 0.0818, 0.25], ["Cl", "8f", 0.1191, 0.198, 0.603], ["Cl", "8f", 0.1876, 0.4463, 0.9393]]}}, "values": {"formation_energy_eV_per_atom": -1.921, "energy_above_hull_meV_per_atom": 53, "band_gap_eV": 1.87, "gap_is_direct": true, "least_direct_gap_eV": 1.87, "density_g_per_cm3": 3.73, "volume_Å3_per_atom": 31.58, "magnetic_order": "ferromagnetic", "kind_of_order_is_decided_in_this_method": false, "net_moment_μB_per_formula_unit": 5.0, "band_gap_with_spin_orbit_eV": 1.73, "dimensions_of_bonding": 3, "is_polar": false, "nearest_neighbours_Å": {"Ag–Cl": 2.56, "Pu–Cl": 2.71, "K–Cl": 3.12}, "neighbours": {"K": "9 Cl (5 at 3.12 to 3.24 and 4 at 3.93 to 4.03 Å)", "Ag": "4 Cl (2 at 2.56 and 2 at 2.59 Å) [AgCl₄ tetrahedron, angles 101 to 120°]", "Pu": "6 Cl (2 at 2.71, 2 at 2.72 and 2 at 2.77 Å) [PuCl₆ octahedron, angles 82 to 98°]", "Cl1": "2 Pu at 2.77 Å (131° apart) and 1 K at 3.22 Å", "Cl2": "1 Ag at 2.56 Å, 1 Pu at 2.71 Å and 2 K at 3.12 and 3.93 Å", "Cl3": "1 Ag at 2.59 Å, 1 Pu at 2.72 Å and 1 K at 3.24 Å"}, "lowest_mixture_of_other_formulas": [{"formula": "K2PuCl5", "space_group": "Pnma", "share_of_atoms": 0.5, "formation_energy_eV_per_atom": -2.403, "structure_is_from": "the Materials Project"}, {"formula": "AgCl", "space_group": "Fm-3m", "share_of_atoms": 0.25, "formation_energy_eV_per_atom": -0.63, "structure_is_from": "the Materials Project"}, {"formula": "PuCl3", "space_group": "P6_3/m", "share_of_atoms": 0.25, "formation_energy_eV_per_atom": -2.461, "structure_is_from": "the Materials Project"}], "energy_above_that_mixture_meV_per_atom": 53}, "notes_on_the_results": {"notes": ["Through its 4 Cl, Ag shares corners with 4 Pu. Through its 6 Cl, Pu shares corners with 4 Ag and 2 Pu (Pu–Cl–Pu 131°). That count leaves out K.", "The magnetic order is undecided, since the lowest states are too close to rank with confidence.", "Occupations of the f shells' natural orbitals, out of 1 for each spin, with U = 1 eV on Pu: Pu, majority 1.00, 0.99 × 4, 0.08, 0.07 and minority 0.04 × 2, 0.03, 0.02 × 2, 0.01, 0.00. These 5f orbitals are found without spin–orbit coupling, which would mix them, so the real states are combinations of them.", "The electrons with a U may settle in several states, and this is the lowest that a search found in this cell.", "The band gap is direct, at Γ. Both edges of the gap belong to the majority spin."]}, "run_times": {"relaxation_and_ground_state": ["The learned potential PET-OMat, first guess at the structure, which DFT may not use (16 atoms): 9 s on 4 vCPUs (AMD EPYC).", "r²SCAN+U single point, 9 runs (16 atoms, spin-polarised): from 47 s (12 k-points, light settings) to 2.8 min (3×3×3 k-mesh) on 4 vCPUs (Intel Xeon), summing to 15 min.", "r²SCAN+U single point, 12 runs (spin-polarised): from 22 s (32 atoms, 12 k-points, light settings) to 14 min (32 atoms, 80 k-points) on 16 vCPUs, summing to 33 min.", "r²SCAN+U single point (64 atoms, 40 k-points, spin-polarised): 18 min on 32 vCPUs (Intel Xeon).", "r²SCAN+U search for the lowest filling of the orbitals, 2 runs (16 atoms, 9 k-points, spin-polarised, light settings): 58 to 71 s each on 4 vCPUs (Intel Xeon).", "r²SCAN+U relaxation (16 atoms, 3×3×3 k-mesh, spin-polarised, 13 steps): 5.7 min on 16 vCPUs (Intel Xeon).", "r²SCAN+U single point with band energies, 3 runs (16 atoms, spin-polarised): from 32 s (16 k-points, bands at 14 k-points) to 2.2 min (160 k-points, bands at 55 k-points) on 16 vCPUs (Intel Xeon), summing to 4.3 min.", "r²SCAN+U+SOC single point with band energies, 2 runs (16 atoms, 16 k-points): 5.0 min (bands at 14 k-points) and 30 min (with a search for the band edges over many further k-points) on 16 vCPUs (Intel Xeon).", "Together these used 31 vCPU-hours."]}}